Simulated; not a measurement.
{"formula": "Al2O3", "space_group": "C2/c", "property": "Bader charges", "method": {"name": "r²SCAN, with Bader's analysis of the density", "program": "our DFT code", "known_error": "In our tests on over 100 crystals, our DFT code's and VASP's mean charges of an element differed by 0.01 e in the median, and by about 0.3 e at most, in perchlorates, where our DFT code's match a calculation with all the electrons."}, "notes": ["A Bader charge is not an oxidation state: in a salt it's usually smaller, and in an alloy it also counts how the atoms share the space.", "Our own script averages the atoms' charges, and gives any maximum of the density on a bond between two like atoms of a non-metal or metalloid to those atoms.", "The remaining notes are on the crystal's structure and ground state.", "The gap in r²SCAN is typically 20 to 30% too narrow, by our tests."], "values": {"mean_charges_e": {"Al": 2.58, "O": -1.72}, "mean_basin_volumes_Å3": {"Al": 3.3, "O": 13.2}}, "structure": {"cell": {"a": 11.303, "b": 11.2, "c": 11.996, "beta": 102.61}, "sites": [["Al", "4e", 0, 0.1921, 0.25], ["Al", "4e", 0, 0.7023, 0.25], ["Al", "8f", 0.0736, 0.1904, 0.0004], ["Al", "8f", 0.1006, 0.445, 0.1638], ["Al", "8f", 0.1093, 0.0583, 0.6674], ["Al", "8f", 0.1594, 0.3171, 0.4264], ["Al", "8f", 0.162, 0.4305, 0.921], ["Al", "8f", 0.163, 0.0512, 0.4169], ["Al", "8f", 0.2455, 0.304, 0.7488], ["O", "8f", 0.0406, 0.0584, 0.9161], ["O", "8f", 0.042, 0.1908, 0.4129], ["O", "8f", 0.0513, 0.3123, 0.9093], ["O", "8f", 0.0521, 0.4394, 0.4072], ["O", "8f", 0.1232, 0.0718, 0.2578], ["O", "8f", 0.1246, 0.1945, 0.7373], ["O", "8f", 0.1256, 0.3066, 0.2531], ["O", "8f", 0.1272, 0.4242, 0.7522], ["O", "8f", 0.2082, 0.4478, 0.0783], ["O", "8f", 0.2118, 0.1728, 0.0954], ["O", "8f", 0.2173, 0.0621, 0.5779], ["O", "8f", 0.2344, 0.3116, 0.5846]], "relaxed_in": "r²SCAN", "starting_structure": "a calculated one from the Open Quantum Materials Database"}, "ground_state": {"method": "r²SCAN", "program": "our DFT code", "energy_above_hull_meV_per_atom": 21, "magnetic_order": "none"}, "notes_on_the_results": {"notes": ["The remaining notes are on the crystal's structure and ground state.", "The crystal lies 21 meV per atom above another structure of this formula, a measured one (COD 2300448) in space group R-3c."]}, "run_times": {"this_property": ["Our DFT code, r²SCAN single point with Bader charges (80 atoms, 50 k-points): 53 s on 16 vCPUs (Intel Xeon)."]}}